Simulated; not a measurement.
{"what": "The passage of one H₂ molecule from the gas through monolayer 1H-MoSe₂ with one Mo vacancy.", "series": ["Gases through monolayer 1H-MoSe₂ with one Mo vacancy (the gas changes)", "H₂ through openings in monolayer 1H-MoSe₂ (the opening changes)", "H₂ through sheets with one metal vacancy (the sheet changes)"], "method": "Plane-wave PAW DFT in VASP 6.6.1, with Gaussian smearing of 0.01 eV, and a correction of the energy for the cell's dipole. Structures, and every value that names no other method, are from r²SCAN+rVV10 on Γ alone, at its own lattice constant. Structures, paths and vibrations are on quicker settings (450 eV, coarser grids and softer datasets), and the values under energies are single points at 500 eV. At each minimum and top the next lower total moment was tried too. So was the next higher, if the free guest and the empty sheet have that much, if moments were opposed, or if the gap for turning a spin was under 1.2 eV. Where a low-lying state had two or more unpaired electrons on separate atoms, one start with those opposed was tried as well. The values of HSE06+D3(BJ), rev-vdW-DF2, RPBE+D3(0) are single points at those structures, from r²SCAN+rVV10's lowest spin state and any of another total within 0.4 eV, and not their own minima or saddles. D3 is added by the library dftd3, with no three-body term. Each value under energies includes the change that r²SCAN+rVV10 gave on a shifted 2×2 k-mesh. The periodic cell is neutral, with one guest, and the sheet free-standing, with no substrate or field. Spin is collinear, with no spin–orbit coupling. Energies are static, with no zero-point or thermal terms, except where they say so.", "search": "The learned potential PET-MAD-S 1.6 proposed the structures. It relaxed the gas from 36 random places and turns within the sheet, each at a fixed height and within 2.1 Å of the defect's middle, and from ten above it. From 2 of the lowest of those in which the gas and the sheet stayed whole, it pulled the gas out to both sides, which gave no whole way through. For its well, r²SCAN+rVV10 also relaxed the gas from just over that middle, in two turns. Minima were relaxed in r²SCAN+rVV10 with every atom free and the cell fixed. No way was tried on which the gas comes out in pieces or changes atoms with the sheet, and reactions weren't searched for, so a lower route or minimum may exist.", "lab_check": "This kind missed four of its five marks against measurements, in r²SCAN+rVV10, one of them only for want of two rates. The barriers out of bilayer silica's cage for Ar, Kr and Xe are 1% under, 11% over and 22% over those that we infer from release temperatures on Ru (Zhong et al., Adv. Funct. Mater. 29, 1806583), so their rise from Ar to Xe is 57% too steep. Ten wells on graphene are 19% deeper in all than values scaled from graphite's, and neon's twice as deep. Three wells' heights are within 4%. Of twelve measured limits on rates through perfect sheets, ten are met, and for two we have no rate. We found no measured barrier for a known vacancy, boundary or hole, so those are unchecked.", "known_errors": "The search can miss a lower path or minimum. Eight random cases were searched again, harder and from another seed: seven gave the same within 2 meV, and one a top 16% higher. In cells 1.8 times as large, three cases on graphene and h-BN had tops and wells within 7%. The other functionals are at the main one's lattice constant, so part of their spread is strain. In graphene and h-BN, RPBE gains about 0.8 eV for each Å by which the sheet's bonds lengthen in all, which can be most of a low barrier, and rev-vdW-DF2 a third of that. On the chalcogenides that turns the relaxations' noise into up to 0.01 eV, or all of helium's well. ", "definitions": "Energies count from the free, relaxed gas and the empty sheet, unless they say otherwise. The path runs from above the sheet to below it. A height is that of the gas's centre of mass over the sheet's middle plane, as that lies about the opening. A well is a minimum in which the gas is whole, and none of its atoms lies within 1.2 times their covalent radii's sum of one of the sheet's. A minimum that fails that test counts as bonded, but for a noble gas's. The energy that is simply called the well's is that of the lowest before the path's first hump, or where the faces are alike, of any deeper one after its last, whose mirror image would come first. One within the opening is any between the first and last humps, and can lie outside the sheet. The contacts are the shortest, and the tightest for the atoms' covalent radii, and needn't be whole shells. An element's widening is the mean move, away from the gas and within the sheet's plane, of its atom that is nearest to the gas and any up to 0.3 Å further. A tilt is the angle of the molecule's axis from the upward normal.", "empty_sheet": {"cell": "Mo26Se54", "lattice_constant_A": 3.308, "faces_are_alike": true, "widest_straight_channel_radius_to_the_nuclei_A": 1.9, "cell_moment_muB": {"r²SCAN+rVV10": 4.0, "HSE06+D3(BJ)": 4.0, "rev-vdW-DF2": 4.0, "RPBE+D3(0)": 4.0}, "largest_opposed_moments_in_the_atoms'_spheres_muB": {"HSE06+D3(BJ)": [0.4, -0.15]}, "gap_between_the_cells_levels_at_Γ_eV": {"r²SCAN+rVV10": 0.37, "HSE06+D3(BJ)": 0.84}, "about": "It was relaxed from the lowest form that an earlier search, in our DFT code, had found from starts near the plain cut. One whose atoms have hopped to other sites could be lower.", "largest_move_as_the_opening_relaxed_A": 0.12}, "free_gas": {"bonds_A": ["H–H 0.742"], "moment_muB": 0}, "outcome": "There is no barrier to give, as the learned potential found no way on which the gas came through whole and left the sheet's atoms in their places. DFT didn't test that. The search met a minimum in which the gas has broken, 0.35 eV under the free gas in r²SCAN+rVV10, which includes any change in the sheet's own form. The barrier to that wasn't calculated.", "energies": {"well_over_the_free_gas_eV": {"r²SCAN+rVV10": -0.035, "HSE06+D3(BJ)": -0.064, "rev-vdW-DF2": -0.045, "RPBE+D3(0)": -0.059}, "bonded_minimum_over_the_free_gas_eV": {"r²SCAN+rVV10": -0.35, "HSE06+D3(BJ)": -0.62, "rev-vdW-DF2": -0.18, "RPBE+D3(0)": -0.2}}, "agreement": {"well_over_the_free_gas": "The 4 functionals span 0.029 eV (83% of r²SCAN+rVV10's value), and agree on the sign."}, "well": {"height_A": 4.92, "from_the_axis_A": 0.17, "tilt_degrees": 10, "own_bonds_A": ["H–H 0.744"], "closest_contacts_A": ["H to Se 3.41", "H to Se 3.56", "H to Se 3.57"], "bader_charge_e": -0.01, "largest_move_of_a_sheet_atom_A": 0.01, "cell_moment_muB": {"r²SCAN+rVV10": 4.0, "HSE06+D3(BJ)": 4.0, "rev-vdW-DF2": 4.0, "RPBE+D3(0)": 4.0}, "largest_opposed_moments_in_the_atoms'_spheres_muB": {"HSE06+D3(BJ)": [0.4, -0.16]}, "gap_between_the_cells_levels_at_Γ_eV": {"r²SCAN+rVV10": 0.36, "HSE06+D3(BJ)": 0.83}}, "bonded_minimum": {"height_A": -1.4, "from_the_axis_A": 0.09, "tilt_degrees": 90, "own_bonds_A": ["H–H 1.651"], "closest_contacts_A": ["H to Se 1.50", "H to Se 1.50"], "bader_charge_e": -0.03, "largest_move_of_a_sheet_atom_A": 0.48, "cell_moment_muB": 0, "largest_opposed_moments_in_the_atoms'_spheres_muB": {"r²SCAN+rVV10": [0.46, -0.34], "HSE06+D3(BJ)": [0.58, -0.39], "rev-vdW-DF2": [0.3, -0.22], "RPBE+D3(0)": [0.34, -0.25]}, "gap_between_the_cells_levels_at_Γ_eV": {"r²SCAN+rVV10": 0.42, "HSE06+D3(BJ)": 0.85}}, "structures": {"about": "Cartesian positions in Å, from r²SCAN+rVV10, of the guest and then of 24 of the sheet's atoms about its way.", "cell": [[14.884, 8.593, 0.0], [-14.884, 8.593, 0.0], [0.0, 0.0, 17.0]], "empty": ["Mo 3.31 0.02 0.00", "Se -3.26 1.88 1.64", "Se -3.26 1.88 -1.64", "Se 1.57 -0.91 1.59", "Se 1.57 -0.91 -1.59", "Mo -1.61 2.92 0.00", "Se 0.03 1.91 1.59", "Se 0.03 1.91 -1.59", "Mo 1.70 2.92 0.00", "Se 3.31 1.91 1.67", "Se 3.31 1.91 -1.66", "Mo -1.68 -2.93 0.00", "Se 0.00 -3.82 1.66", "Se 0.00 -3.82 -1.66", "Mo 1.64 -2.88 0.00", "Se 3.30 -3.80 1.66", "Se 3.30 -3.80 -1.66", "Se -3.34 -3.84 1.67", "Se -3.34 -3.85 -1.67", "Se -4.98 -0.98 1.67", "Se -4.98 -0.98 -1.67", "Mo -3.33 -0.07 0.00", "Se -1.64 -0.98 1.59", "Se -1.64 -0.98 -1.59"], "well": ["H -0.10 -0.06 5.29", "H -0.22 -0.05 4.55", "Mo 3.32 0.01 0.00", "Se -3.26 1.88 1.64", "Se -3.26 1.88 -1.64", "Se 1.57 -0.91 1.59", "Se 1.57 -0.91 -1.59", "Mo -1.61 2.92 0.00", "Se 0.03 1.91 1.60", "Se 0.03 1.91 -1.59", "Mo 1.69 2.92 0.00", "Se 3.31 1.91 1.66", "Se 3.31 1.91 -1.66", "Mo -1.68 -2.93 0.00", "Se 0.00 -3.82 1.66", "Se 0.00 -3.82 -1.66", "Mo 1.65 -2.88 0.00", "Se 3.30 -3.81 1.67", "Se 3.30 -3.81 -1.66", "Se -3.34 -3.84 1.67", "Se -3.33 -3.84 -1.67", "Se -4.98 -0.98 1.67", "Se -4.98 -0.98 -1.67", "Mo -3.33 -0.07 0.00", "Se -1.64 -0.98 1.60", "Se -1.64 -0.98 -1.59"], "bonded_minimum": ["H -0.33 0.76 -1.51", "H 0.49 -0.67 -1.52", "Mo 3.35 0.01 -0.10", "Se -3.25 1.90 1.66", "Se -3.29 1.87 -1.62", "Se 1.51 -0.90 1.34", "Se 1.87 -1.10 -1.92", "Mo -1.65 2.98 -0.03", "Se -0.02 1.77 1.35", "Se -0.01 2.18 -1.91", "Mo 1.69 2.90 -0.10", "Se 3.26 1.89 1.60", "Se 3.34 1.93 -1.73", "Mo -1.71 -2.89 0.05", "Se 0.02 -3.77 1.66", "Se -0.03 -3.80 -1.62", "Mo 1.75 -2.92 -0.04", "Se 3.34 -3.83 1.67", "Se 3.37 -3.90 -1.69", "Se -3.34 -3.85 1.71", "Se -3.34 -3.84 -1.62", "Se -5.00 -0.97 1.71", "Se -5.00 -0.98 -1.61", "Mo -3.36 -0.04 0.05", "Se -1.76 -1.02 1.72", "Se -1.75 -1.01 -1.64"]}, "run_times": ["r²SCAN+rVV10 relaxations of the perfect sheet's unit in VASP, at eight lattice constants (3 atoms): 997 s on 32 vCPUs (AMD EPYC).", "r²SCAN+rVV10 relaxation in VASP, with any trials of other spin states, 5 runs (80 to 82 atoms): 5,322 to 22,089 s each on 32 vCPUs (AMD EPYC, Intel Xeon).", "r²SCAN+rVV10 relaxation in VASP, with any trials of other spin states (2 atoms): 126 s on 8 vCPUs (AMD EPYC).", "a search for resting places and paths, by the learned potential PET-MAD-S 1.6 (82 atoms): 407 s on 8 vCPUs (AMD EPYC).", "single points in VASP, with any trials of other spin states, by r²SCAN+rVV10, rev-vdW-DF2, RPBE+D3(0), 3 runs (80 to 82 atoms): 13,843 to 25,758 s each on 16 vCPUs (AMD EPYC, Intel Xeon).", "single points in VASP, with any trials of other spin states, by r²SCAN+rVV10, HSE06+D3(BJ), 3 runs (80 to 82 atoms): 15,692 to 25,499 s each on 32 vCPUs (AMD EPYC).", "the guest's vibrations by finite differences, in r²SCAN+rVV10, in VASP (2 atoms): 444 s on 8 vCPUs (Intel Xeon).", "single points in VASP, with any trials of other spin states, by r²SCAN+rVV10, rev-vdW-DF2, RPBE+D3(0) (2 atoms): 346 s on 8 vCPUs (AMD EPYC).", "single points in VASP, with any trials of other spin states, by r²SCAN+rVV10, HSE06+D3(BJ) (2 atoms): 256 s on 8 vCPUs (AMD EPYC).", "single points in VASP, with any trials of other spin states, by r²SCAN+rVV10 (2 atoms): 59 s on 8 vCPUs (Intel Xeon)."]}